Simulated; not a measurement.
{"formula": "Fe2WO6", "space_group": "Pbcn", "property": "infrared spectrum", "method": {"name": "r²SCAN+U (U = 2.5 eV on Fe and 3 eV on W), from the harmonic vibrations at Γ and the Born charges, with those charges from Berry phases, and with the electronic permittivity in HSE06", "program": "dft", "known_error": "In our tests of r²SCAN on 200 measured infrared and Raman lines of 41 crystals, half of the frequencies were within 1.6% and nine in ten within 7%, soft ones worst, but no intensity was compared with a measurement; none of those tests was on a magnet."}, "notes": ["By symmetry, the optical modes are 12Ag + 15B1g + 12B2g + 15B3g, seen in Raman spectra alone; 14B1u + 11B2u + 14B3u, seen in infrared spectra alone; and 12Au, seen in neither.", "Only a few kinds of bond are examined in naming a mode's motion, so it may also stretch others.", "The lines are at their harmonic, transverse frequencies. Stability away from Γ wasn't calculated. Intensities are areas, averaged over directions and for a mole of the formula as it's written. A relative one has the largest as 100, and is null where symmetry forbids the line. Brackets give the direction of the field that is absorbed. Only the main shares of the kinetic energy are given.", "The values leave out spin–orbit coupling.", "The remaining notes are on the crystal's structure and ground state.", "In our tests on oxides, the gap in r²SCAN with a U missed measured ones by 0.5 eV on average, and was about as often too wide as too narrow.", "r²SCAN+U can choose the wrong magnetic order, or give one to a crystal that really has none."], "caution": "Some of these results are doubtful; see the notes after them.", "structure": {"cell": {"a": 4.576, "b": 16.739, "c": 4.977}, "sites": [["Fe", "4c", 0, 0.0554, 0.25], ["Fe", "4c", 0, 0.7247, 0.25], ["W", "4c", 0, 0.3858, 0.25], ["O", "8d", 0.2237, 0.2975, 0.0829], ["O", "8d", 0.2269, 0.3739, 0.5689], ["O", "8d", 0.2379, 0.0412, 0.5952]], "relaxed_in": "r²SCAN+U (U = 2.5 eV on Fe and 3 eV on W)", "starting_structure": "a measured one from the Crystallography Open Database"}, "values": {"infrared_active_lines": 39, "strongest_line_cm-1": 256, "its_intensity_km_per_mol": 2339, "total_intensity_km_per_mol": 14756, "highest_polar_longitudinal_frequency_cm-1": 839, "lines": [{"frequency_cm-1": 39, "symmetry": "B1u (∥ c)", "relative_intensity": 0, "raman_active": false, "kinetic_energy": "W 66%, Fe 25%"}, {"frequency_cm-1": 63, "symmetry": "B3u (∥ a)", "relative_intensity": 1, "raman_active": false, "kinetic_energy": "W 52%, Fe 31%, O 17%"}, {"frequency_cm-1": 66, "symmetry": "B1g", "relative_intensity": null, "raman_active": true, "kinetic_energy": "W 54%, Fe 31%"}, {"frequency_cm-1": 76, "symmetry": "B3g", "relative_intensity": null, "raman_active": true, "kinetic_energy": "Fe 42%, W 35%, O 24%"}, {"frequency_cm-1": 100, "symmetry": "B1g", "relative_intensity": null, "raman_active": true, "kinetic_energy": "W 68%, Fe 24%"}, {"frequency_cm-1": 102, "symmetry": "B3g", "relative_intensity": null, "raman_active": true, "kinetic_energy": "W 73%, Fe 21%"}, {"frequency_cm-1": 121, "symmetry": "B2g", "relative_intensity": null, "raman_active": true, "kinetic_energy": "W 65%, O 18%, Fe 17%"}, {"frequency_cm-1": 122, "symmetry": "Au", "relative_intensity": null, "raman_active": false, "kinetic_energy": "W 66%, O 18%, Fe 15%"}, {"frequency_cm-1": 128, "symmetry": "B3u (∥ a)", "relative_intensity": 7, "raman_active": false, "kinetic_energy": "Fe 68%, W 24%"}, {"frequency_cm-1": 135, "symmetry": "B3g", "relative_intensity": null, "raman_active": true, "kinetic_energy": "Fe 67%, W 26%"}, {"frequency_cm-1": 136, "symmetry": "Ag", "relative_intensity": null, "raman_active": true, "kinetic_energy": "W 59%, Fe 35%"}, {"frequency_cm-1": 155, "symmetry": "B1u (∥ c)", "relative_intensity": 6, "raman_active": false, "kinetic_energy": "Fe 50%, O 47%"}, {"frequency_cm-1": 160, "symmetry": "B1g", "relative_intensity": null, "raman_active": true, "kinetic_energy": "Fe 53%, O 37%"}, {"frequency_cm-1": 182, "symmetry": "Au", "relative_intensity": null, "raman_active": false, "kinetic_energy": "Fe 85%"}, {"frequency_cm-1": 190, "symmetry": "B3u (∥ a)", "relative_intensity": 33, "raman_active": false, "kinetic_energy": "O 74%, Fe 25%"}, {"frequency_cm-1": 195, "symmetry": "B3g", "relative_intensity": null, "raman_active": true, "kinetic_energy": "O 74%, Fe 24%"}, {"frequency_cm-1": 195, "symmetry": "B2g", "relative_intensity": null, "raman_active": true, "kinetic_energy": "Fe 86%"}, {"frequency_cm-1": 198, "symmetry": "B1u (∥ c)", "relative_intensity": 0, "raman_active": false, "kinetic_energy": "Fe 60%, O 37%"}, {"frequency_cm-1": 200, "symmetry": "B1g", "relative_intensity": null, "raman_active": true, "kinetic_energy": "Fe 58%, O 31%"}, {"frequency_cm-1": 203, "symmetry": "B3g", "relative_intensity": null, "raman_active": true, "kinetic_energy": "Fe 53%, O 30%, W 18%"}, {"frequency_cm-1": 210, "symmetry": "Ag", "relative_intensity": null, "raman_active": true, "kinetic_energy": "Fe 54%, W 29%, O 17%"}, {"frequency_cm-1": 210, "symmetry": "B3u (∥ a)", "relative_intensity": 21, "raman_active": false, "kinetic_energy": "Fe 49%, O 37%"}, {"frequency_cm-1": 218, "symmetry": "B3u (∥ a)", "relative_intensity": 17, "raman_active": false, "kinetic_energy": "O 55%, Fe 39%"}, {"frequency_cm-1": 221, "symmetry": "B1u (∥ c)", "relative_intensity": 15, "raman_active": false, "kinetic_energy": "Fe 50%, O 37%"}, {"frequency_cm-1": 224, "symmetry": "B1g", "relative_intensity": null, "raman_active": true, "kinetic_energy": "Fe 63%, O 25%"}, {"frequency_cm-1": 226, "symmetry": "B1u (∥ c)", "relative_intensity": 69, "raman_active": false, "kinetic_energy": "O 57%, Fe 42%", "motion": "stretches Fe–O"}, {"frequency_cm-1": 229, "symmetry": "B3g", "relative_intensity": null, "raman_active": true, "kinetic_energy": "O 84%"}, {"frequency_cm-1": 230, "symmetry": "Ag", "relative_intensity": null, "raman_active": true, "kinetic_energy": "Fe 90%"}, {"frequency_cm-1": 233, "symmetry": "B2u (∥ b)", "relative_intensity": 0, "raman_active": false, "kinetic_energy": "Fe 55%, W 36%"}, {"frequency_cm-1": 242, "symmetry": "B1g", "relative_intensity": null, "raman_active": true, "kinetic_energy": "O 58%, Fe 41%"}, {"frequency_cm-1": 249, "symmetry": "B3u (∥ a)", "relative_intensity": 0, "raman_active": false, "kinetic_energy": "O 59%, Fe 31%"}, {"frequency_cm-1": 250, "symmetry": "Au", "relative_intensity": null, "raman_active": false, "kinetic_energy": "Fe 69%, W 20%"}, {"frequency_cm-1": 256, "symmetry": "B2u (∥ b)", "relative_intensity": 100, "raman_active": false, "kinetic_energy": "O 59%, Fe 40%", "motion": "stretches Fe–O"}, {"frequency_cm-1": 262, "symmetry": "B1u (∥ c)", "relative_intensity": 1, "raman_active": false, "kinetic_energy": "O 50%, W 29%, Fe 22%"}, {"frequency_cm-1": 267, "symmetry": "B3g", "relative_intensity": null, "raman_active": true, "kinetic_energy": "Fe 80%, O 19%"}, {"frequency_cm-1": 268, "symmetry": "B1u (∥ c)", "relative_intensity": 12, "raman_active": false, "kinetic_energy": "O 58%, Fe 34%"}, {"frequency_cm-1": 270, "symmetry": "B1g", "relative_intensity": null, "raman_active": true, "kinetic_energy": "O 75%, Fe 21%"}, {"frequency_cm-1": 275, "symmetry": "B2u (∥ b)", "relative_intensity": 18, "raman_active": false, "kinetic_energy": "Fe 59%, O 26%"}, {"frequency_cm-1": 278, "symmetry": "B3u (∥ a)", "relative_intensity": 5, "raman_active": false, "kinetic_energy": "O 70%, Fe 16%"}, {"frequency_cm-1": 281, "symmetry": "B2g", "relative_intensity": null, "raman_active": true, "kinetic_energy": "Fe 69%, W 18%"}, {"frequency_cm-1": 301, "symmetry": "Ag", "relative_intensity": null, "raman_active": true, "kinetic_energy": "O 95%"}, {"frequency_cm-1": 302, "symmetry": "B2g", "relative_intensity": null, "raman_active": true, "kinetic_energy": "O 99%"}, {"frequency_cm-1": 315, "symmetry": "Au", "relative_intensity": null, "raman_active": false, "kinetic_energy": "O 95%"}, {"frequency_cm-1": 318, "symmetry": "B3u (∥ a)", "relative_intensity": 7, "raman_active": false, "kinetic_energy": "O 51%, Fe 39%", "motion": "stretches Fe–O"}, {"frequency_cm-1": 318, "symmetry": "B2u (∥ b)", "relative_intensity": 2, "raman_active": false, "kinetic_energy": "O 100%"}, {"frequency_cm-1": 320, "symmetry": "B1g", "relative_intensity": null, "raman_active": true, "kinetic_energy": "Fe 42%, O 40%, W 18%"}, {"frequency_cm-1": 331, "symmetry": "B1u (∥ c)", "relative_intensity": 0, "raman_active": false, "kinetic_energy": "Fe 48%, O 38%", "motion": "stretches Fe–O"}, {"frequency_cm-1": 332, "symmetry": "B3g", "relative_intensity": null, "raman_active": true, "kinetic_energy": "O 76%, Fe 18%"}, {"frequency_cm-1": 332, "symmetry": "Ag", "relative_intensity": null, "raman_active": true, "kinetic_energy": "O 97%"}, {"frequency_cm-1": 337, "symmetry": "B1u (∥ c)", "relative_intensity": 8, "raman_active": false, "kinetic_energy": "O 83%"}, {"frequency_cm-1": 337, "symmetry": "B3g", "relative_intensity": null, "raman_active": true, "kinetic_energy": "O 48%, Fe 42%", "motion": "stretches Fe–O"}, {"frequency_cm-1": 344, "symmetry": "B1g", "relative_intensity": null, "raman_active": true, "kinetic_energy": "O 70%, Fe 25%"}, {"frequency_cm-1": 362, "symmetry": "Au", "relative_intensity": null, "raman_active": false, "kinetic_energy": "O 97%"}, {"frequency_cm-1": 367, "symmetry": "B3u (∥ a)", "relative_intensity": 11, "raman_active": false, "kinetic_energy": "Fe 53%, O 36%"}, {"frequency_cm-1": 368, "symmetry": "B1g", "relative_intensity": null, "raman_active": true, "kinetic_energy": "O 80%", "motion": "stretches Fe–O"}, {"frequency_cm-1": 372, "symmetry": "B2g", "relative_intensity": null, "raman_active": true, "kinetic_energy": "O 93%", "motion": "stretches Fe–O"}, {"frequency_cm-1": 392, "symmetry": "B3g", "relative_intensity": null, "raman_active": true, "kinetic_energy": "O 66%, Fe 25%", "motion": "stretches Fe–O"}, {"frequency_cm-1": 394, "symmetry": "Ag", "relative_intensity": null, "raman_active": true, "kinetic_energy": "O 97%", "motion": "stretches Fe–O"}, {"frequency_cm-1": 402, "symmetry": "Au", "relative_intensity": null, "raman_active": false, "kinetic_energy": "O 93%"}, {"frequency_cm-1": 404, "symmetry": "B2g", "relative_intensity": null, "raman_active": true, "kinetic_energy": "O 98%"}, {"frequency_cm-1": 424, "symmetry": "Ag", "relative_intensity": null, "raman_active": true, "kinetic_energy": "O 98%"}, {"frequency_cm-1": 425, "symmetry": "B3g", "relative_intensity": null, "raman_active": true, "kinetic_energy": "O 88%", "motion": "stretches Fe–O"}, {"frequency_cm-1": 426, "symmetry": "B1g", "relative_intensity": null, "raman_active": true, "kinetic_energy": "O 80%, Fe 18%", "motion": "stretches Fe–O"}, {"frequency_cm-1": 428, "symmetry": "B1u (∥ c)", "relative_intensity": 46, "raman_active": false, "kinetic_energy": "O 86%", "motion": "stretches Fe–O"}, {"frequency_cm-1": 431, "symmetry": "B3u (∥ a)", "relative_intensity": 9, "raman_active": false, "kinetic_energy": "O 93%", "motion": "stretches Fe–O"}, {"frequency_cm-1": 431, "symmetry": "B2u (∥ b)", "relative_intensity": 17, "raman_active": false, "kinetic_energy": "O 99%", "motion": "stretches Fe–O"}, {"frequency_cm-1": 432, "symmetry": "B2u (∥ b)", "relative_intensity": 0, "raman_active": false, "kinetic_energy": "O 92%"}, {"frequency_cm-1": 438, "symmetry": "Au", "relative_intensity": null, "raman_active": false, "kinetic_energy": "O 93%", "motion": "stretches Fe–O"}, {"frequency_cm-1": 445, "symmetry": "Ag", "relative_intensity": null, "raman_active": true, "kinetic_energy": "O 93%"}, {"frequency_cm-1": 446, "symmetry": "B1g", "relative_intensity": null, "raman_active": true, "kinetic_energy": "O 91%", "motion": "stretches Fe–O"}, {"frequency_cm-1": 448, "symmetry": "B2g", "relative_intensity": null, "raman_active": true, "kinetic_energy": "O 97%"}, {"frequency_cm-1": 449, "symmetry": "B1u (∥ c)", "relative_intensity": 11, "raman_active": false, "kinetic_energy": "O 86%", "motion": "stretches Fe–O"}, {"frequency_cm-1": 458, "symmetry": "B2g", "relative_intensity": null, "raman_active": true, "kinetic_energy": "O 92%", "motion": "stretches Fe–O"}, {"frequency_cm-1": 468, "symmetry": "B3u (∥ a)", "relative_intensity": 60, "raman_active": false, "kinetic_energy": "O 83%", "motion": "stretches Fe–O and W–O"}, {"frequency_cm-1": 472, "symmetry": "B3g", "relative_intensity": null, "raman_active": true, "kinetic_energy": "O 87%", "motion": "stretches Fe–O and W–O"}, {"frequency_cm-1": 476, "symmetry": "Au", "relative_intensity": null, "raman_active": false, "kinetic_energy": "O 97%", "motion": "stretches Fe–O"}, {"frequency_cm-1": 480, "symmetry": "B2u (∥ b)", "relative_intensity": 2, "raman_active": false, "kinetic_energy": "O 98%", "motion": "stretches Fe–O"}, {"frequency_cm-1": 509, "symmetry": "B2u (∥ b)", "relative_intensity": 35, "raman_active": false, "kinetic_energy": "O 98%", "motion": "stretches W–O and Fe–O"}, {"frequency_cm-1": 510, "symmetry": "B1u (∥ c)", "relative_intensity": 11, "raman_active": false, "kinetic_energy": "O 95%", "motion": "stretches W–O"}, {"frequency_cm-1": 512, "symmetry": "B1g", "relative_intensity": null, "raman_active": true, "kinetic_energy": "O 96%", "motion": "stretches W–O"}, {"frequency_cm-1": 520, "symmetry": "B3g", "relative_intensity": null, "raman_active": true, "kinetic_energy": "O 98%", "motion": "stretches W–O"}, {"frequency_cm-1": 523, "symmetry": "B3u (∥ a)", "relative_intensity": 38, "raman_active": false, "kinetic_energy": "O 99%", "motion": "stretches W–O"}, {"frequency_cm-1": 539, "symmetry": "Ag", "relative_intensity": null, "raman_active": true, "kinetic_energy": "O 97%", "motion": "stretches Fe–O"}, {"frequency_cm-1": 546, "symmetry": "Au", "relative_intensity": null, "raman_active": false, "kinetic_energy": "O 97%", "motion": "stretches Fe–O"}, {"frequency_cm-1": 583, "symmetry": "B1u (∥ c)", "relative_intensity": 24, "raman_active": false, "kinetic_energy": "O 95%", "motion": "stretches W–O"}, {"frequency_cm-1": 584, "symmetry": "B3u (∥ a)", "relative_intensity": 20, "raman_active": false, "kinetic_energy": "O 95%", "motion": "stretches W–O"}, {"frequency_cm-1": 594, "symmetry": "B2g", "relative_intensity": null, "raman_active": true, "kinetic_energy": "O 97%", "motion": "stretches Fe–O"}, {"frequency_cm-1": 618, "symmetry": "B3u (∥ a)", "relative_intensity": 1, "raman_active": false, "kinetic_energy": "O 98%", "motion": "stretches Fe–O"}, {"frequency_cm-1": 618, "symmetry": "B3g", "relative_intensity": null, "raman_active": true, "kinetic_energy": "O 98%", "motion": "stretches Fe–O"}, {"frequency_cm-1": 622, "symmetry": "Ag", "relative_intensity": null, "raman_active": true, "kinetic_energy": "O 100%", "motion": "stretches W–O and Fe–O"}, {"frequency_cm-1": 626, "symmetry": "B1g", "relative_intensity": null, "raman_active": true, "kinetic_energy": "O 97%", "motion": "stretches Fe–O"}, {"frequency_cm-1": 628, "symmetry": "B1u (∥ c)", "relative_intensity": 6, "raman_active": false, "kinetic_energy": "O 97%", "motion": "stretches Fe–O"}, {"frequency_cm-1": 631, "symmetry": "B2u (∥ b)", "relative_intensity": 14, "raman_active": false, "kinetic_energy": "O 99%", "motion": "stretches Fe–O"}, {"frequency_cm-1": 640, "symmetry": "B3g", "relative_intensity": null, "raman_active": true, "kinetic_energy": "O 96%", "motion": "stretches W–O and Fe–O"}, {"frequency_cm-1": 640, "symmetry": "B1g", "relative_intensity": null, "raman_active": true, "kinetic_energy": "O 96%", "motion": "stretches W–O and Fe–O"}, {"frequency_cm-1": 642, "symmetry": "B2g", "relative_intensity": null, "raman_active": true, "kinetic_energy": "O 97%", "motion": "stretches W–O"}, {"frequency_cm-1": 649, "symmetry": "Au", "relative_intensity": null, "raman_active": false, "kinetic_energy": "O 99%", "motion": "stretches W–O and Fe–O"}, {"frequency_cm-1": 682, "symmetry": "B2u (∥ b)", "relative_intensity": 0, "raman_active": false, "kinetic_energy": "O 97%", "motion": "stretches W–O and Fe–O"}, {"frequency_cm-1": 690, "symmetry": "Ag", "relative_intensity": null, "raman_active": true, "kinetic_energy": "O 92%", "motion": "stretches W–O"}, {"frequency_cm-1": 707, "symmetry": "Au", "relative_intensity": null, "raman_active": false, "kinetic_energy": "O 91%", "motion": "stretches W–O"}, {"frequency_cm-1": 742, "symmetry": "B2g", "relative_intensity": null, "raman_active": true, "kinetic_energy": "O 89%", "motion": "stretches W–O and Fe–O"}, {"frequency_cm-1": 833, "symmetry": "B2u (∥ b)", "relative_intensity": 1, "raman_active": false, "kinetic_energy": "O 98%", "motion": "stretches W–O and Fe–O"}, {"frequency_cm-1": 837, "symmetry": "Au", "relative_intensity": null, "raman_active": false, "kinetic_energy": "O 98%", "motion": "stretches W–O and Fe–O"}, {"frequency_cm-1": 848, "symmetry": "Ag", "relative_intensity": null, "raman_active": true, "kinetic_energy": "O 99%", "motion": "stretches W–O and Fe–O"}, {"frequency_cm-1": 848, "symmetry": "B2g", "relative_intensity": null, "raman_active": true, "kinetic_energy": "O 99%", "motion": "stretches W–O and Fe–O"}]}, "ground_state": {"method": "r²SCAN+U", "program": "dft", "energy_above_hull_meV_per_atom": 10, "magnetic_order": "antiferromagnetic"}, "notes_on_the_results": {"notes": ["The field's k-mesh was a little too coarse. So HSE06's response is corrected by half of the change that PBEsol+U shows from that mesh to a converged one, since HSE06's electronic permittivity changed by about that share in our tests. Uncorrected, the mean electronic permittivity is 6.01. In our tests HSE06's electronic permittivity was 5% below the measured one in MnO, and 7 to 25% below PBEsol+U's in four oxides.", "The Born charges, as means over directions and each element's atoms, are 4.34 for Fe, 8.55 for W and −2.87 for O. A line's dipole needn't follow from the mean Born charges, since their principal values run from 3.66 to 5.29 for Fe and from −5.21 to −1.24 for O."]}, "run_times": {"this_property": ["r²SCAN+U finite-difference Γ-point phonons with their ground state (36 atoms, 40 k-points, spin-polarised): 45 min on 16 vCPUs (AMD EPYC).", "r²SCAN+U single point with Berry-phase polarisation, 28 runs (36 atoms, 84 k-points, spin-polarised): 4.8 to 13 min each on 16 vCPUs, summing to 3.4 h.", "HSE06 single point (36 atoms, 12 k-points, spin-polarised): 59 s on 16 vCPUs (AMD EPYC).", "HSE06 DFPT permittivity and Born charges with their ground state (36 atoms, 12 k-points, spin-polarised): 29 min on 32 vCPUs (AMD EPYC).", "PBEsol+U single point (36 atoms, 24 k-points, spin-polarised): 43 s on 4 vCPUs (AMD EPYC).", "PBEsol+U single point (36 atoms, 112 k-points, spin-polarised): 36 s on 16 vCPUs (AMD EPYC).", "PBEsol+U single point with band energies, 2 runs (36 atoms, 112 k-points, spin-polarised): 66 s (bands at 40 k-points) and 73 s (bands at 78 k-points) on 16 vCPUs (AMD EPYC).", "PBEsol+U DFPT permittivity and Born charges with their ground state (36 atoms, 12 k-points, spin-polarised): 5.0 min on 16 vCPUs (AMD EPYC).", "PBEsol+U DFPT permittivity and Born charges with their ground state (36 atoms, 40 k-points, 160-point k-mesh for the field's response in a reduced basis, spin-polarised): 8.9 min on 32 vCPUs (AMD EPYC).", "Together these used 90 vCPU-hours."]}}